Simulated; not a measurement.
{"formula": "Mn2ZnGe", "space_group": "P4/mmm", "property": "relaxed structure and formation energy", "method": {"name": "r²SCAN", "program": "dft", "known_error": "On magnetic metals in our tests, it missed measured formation enthalpies by 0.08 eV per atom and volumes by 2% on average. Its competing phases and elements may have used any of our builds. Put on one zero, their energies agreed within 0.13 meV per atom in nine of ten, but about one magnetic run in fifty ended in another state."}, "notes": ["A learned potential took the relaxation's first steps, and DFT finished it. No distortion of lower symmetry was looked for, except any that an order of spins or orbitals brings, so the crystal may be unstable against one.", "The hull is built from a list of measured and predicted phases of these elements, in the same method. Most of those were relaxed by a learned potential and then loosely by DFT, which in a few left the potential's cell as it was.", "In our tests the cohesive energies of 22 transition metals missed by 0.4 eV per atom on average, and a compound carries its elements' errors in proportion.", "The states at the Fermi level are averaged over about 0.1 eV.", "The formation energy is relative to antiferromagnetic δ-Mn (lower in r²SCAN than its usual form), hcp Zn and diamond Ge.", "r²SCAN can give a metal moments that are too large, or that the real one lacks, and can choose the wrong order.", "r²SCAN's large moments on Mn made several metals' volumes over 5% too large in our tests."], "caution": "Some of these results are doubtful; see the notes after them.", "values": {"formation_energy_eV_per_atom": -0.129, "energy_above_hull_meV_per_atom": 34, "cohesive_energy_eV_per_atom": 3.08, "band_gap_eV": 0.0, "states_at_fermi_level_per_eV_per_atom": 0.33, "unenhanced_sommerfeld_coefficient_mJ_per_K2_per_mol_of_atoms": 0.77, "density_g_per_cm3": 7.32, "volume_Å3_per_atom": 14.06, "magnetic_order": "antiferromagnetic", "kind_of_order_is_decided_in_this_method": true, "net_moment_μB_per_formula_unit": 0.0, "dimensions_of_bonding": 3, "is_polar": false, "nearest_neighbours_Å": {"Mn–Ge": 2.68, "Mn–Zn": 2.68}, "neighbours": {"Mn": "4 Zn at 2.68 Å, 4 Ge at 2.68 Å and 4 Mn at 2.78 Å [cuboctahedron]", "Zn": "8 Mn at 2.68 Å and 4 Ge at 2.78 Å [cuboctahedron]", "Ge": "8 Mn at 2.68 Å and 4 Zn at 2.78 Å [cuboctahedron]"}, "shortest_distances_of_other_pairs_Å": {"Zn–Zn": 3.65, "Ge–Ge": 3.65}, "lowest_mixture_of_other_formulas": [{"formula": "Mn5Ge3", "space_group": "P6_3/mcm", "share_of_atoms": 0.667, "formation_energy_eV_per_atom": -0.193, "structure_is_from": "the Materials Project"}, {"formula": "MnZn3", "space_group": "Pm-3m", "share_of_atoms": 0.333, "formation_energy_eV_per_atom": -0.101, "structure_is_from": "the Materials Project"}], "energy_above_that_mixture_meV_per_atom": 34}, "structure": {"cell": {"a": 3.927, "c": 3.647}, "sites": [["Mn", "2e", 0, 0.5, 0.5], ["Zn", "1a", 0, 0, 0], ["Ge", "1c", 0.5, 0.5, 0]], "relaxed_in": "r²SCAN", "before_relaxation": {"source": "a calculated one from the Alexandria database", "space_group": "P4/mmm", "cell": {"a": 3.806, "c": 3.679}, "sites": [["Mn", "2e", 0, 0.5, 0.5], ["Zn", "1a", 0, 0, 0], ["Ge", "1c", 0.5, 0.5, 0]]}}, "notes_on_the_results": {"notes": ["Another structure of this formula, one built by analogy in space group I4/mmm, lies 5 meV per atom above the crystal, which counts as a tie, and has nearly the same volume.", "Against the structure on which the magnetic orders were first compared, the lowest one's relaxation strains the crystal by up to 3.6%."]}, "run_times": {"relaxation_and_ground_state": ["The learned potential PET-OMat, first guess at the structure, which DFT may not use (4 atoms): 8 s on 4 vCPUs (AMD EPYC).", "r²SCAN single point, 11 runs (spin-polarised): from 7 s (4 atoms, 180 k-points) to 23 s (16 atoms, 216 k-points, light settings) on 4 vCPUs (AMD EPYC), summing to 2.7 min.", "r²SCAN single point, 2 runs (spin-polarised): 14 s (8 atoms, 2,000 k-points) and 23 s (16 atoms, 10×10×10 k-mesh) on 16 vCPUs (AMD EPYC).", "r²SCAN relaxation (4 atoms, 686 k-points, spin-polarised, 7 steps): 20 s on 4 vCPUs (AMD EPYC).", "r²SCAN relaxation, 3 runs (spin-polarised): from 7 s (8 atoms, 384 k-points, 6 steps) to 20 s (4 atoms, 3,920 k-points, 6 steps) on 16 vCPUs (AMD EPYC), summing to 43 s.", "r²SCAN single point with band energies (8 atoms, 2,000 k-points, bands at 175 k-points, spin-polarised): 20 s on 16 vCPUs (AMD EPYC).", "Together these used 39 vCPU-minutes."]}}